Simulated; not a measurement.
{"formula": "UPtSn", "space_group": "F-43m", "property": "relaxed structure and formation energy", "method": {"name": "r²SCAN", "program": "dft", "known_error": "On compounds of Pa to Cm in our tests, with or without rVV10, it missed over 50 measured formation enthalpies by 0.07 to 0.08 eV per atom and 147 volumes by 2.2% on average."}, "notes": ["A learned potential took the relaxation's first steps, and DFT finished it. No distortion of lower symmetry was looked for, except any that an order of spins or orbitals brings, so the crystal may be unstable against one.", "The values with spin–orbit coupling rest on a further run, with no atom moved and the spins started along c. All the others leave it out. With Pa to Cm we haven't tested the coupling's effect on the formation energy, which can differ much between functionals.", "The hull is built from a list of measured and predicted phases of these elements, in the same method. Most of those were relaxed by a learned potential and then loosely by DFT, which in a few left the potential's cell as it was.", "In our tests the cohesive energies of 22 transition metals missed by 0.4 eV per atom on average, and a compound carries its elements' errors in proportion.", "In our tests the cohesive energies of Th to Cm missed by up to 1 eV per atom.", "The formation energy is relative to α-U, fcc Pt and grey Sn.", "r²SCAN puts grey tin, the reference for Sn, about 0.1 eV per atom too far below white tin, the metal (against the real difference in Mehl et al., arXiv:2010.07168). So a metal's formation energy can be about 0.1 eV too high for each Sn atom, as our fit to measured intermetallics also finds, with a wide scatter. That changes its energy above the hull only where elemental Sn is a competing phase.", "A partly filled 5f shell has several states in r²SCAN, and a calculation can end in one that is up to 0.1 eV per atom above the lowest, with another gap and another ranking of the magnetic orders. In our tests, r²SCAN's volumes for metals with moments on uranium ran from 4% too small to 7% too large.", "The moments on uranium are the spins alone, without the orbital moment, which opposes the spin and is usually as large or larger. The real moments on uranium, and their order, may be quite different, and in many such metals they vanish.", "Uranium has no stable isotope, so this crystal is radioactive.", "DFT can miss strong correlation in the 5f bands of uranium, so the real states at the Fermi level may be quite different.", "r²SCAN can give a metal moments that are too large, or that the real one lacks, and can choose the wrong order."], "caution": "Some of these results are doubtful; see the notes after them.", "structure": {"cell": {"a": 6.665}, "sites": [["U", "4a", 0, 0, 0], ["Pt", "4c", 0.25, 0.25, 0.25], ["Sn", "4b", 0.5, 0.5, 0.5]], "relaxed_in": "r²SCAN", "before_relaxation": {"source": "a measured one from the Crystallography Open Database", "space_group": "F-43m", "cell": {"a": 6.617}, "sites": [["U", "4a", 0, 0, 0], ["Pt", "4c", 0.25, 0.25, 0.25], ["Sn", "4b", 0.5, 0.5, 0.5]]}}, "values": {"formation_energy_eV_per_atom": -0.769, "energy_above_hull_meV_per_atom": 0, "cohesive_energy_eV_per_atom": 5.57, "band_gap_eV": 0.0, "states_at_fermi_level_per_eV_per_atom": null, "unenhanced_sommerfeld_coefficient_mJ_per_K2_per_mol_of_atoms": null, "density_g_per_cm3": 12.38, "volume_Å3_per_atom": 24.67, "magnetic_order": "antiferromagnetic", "kind_of_order_is_decided_in_this_method": true, "net_moment_μB_per_formula_unit": 0.0, "formation_energy_with_spin_orbit_eV_per_atom": -0.789, "band_gap_with_spin_orbit_eV": 0.0, "states_at_fermi_level_with_spin_orbit_per_eV_per_atom": null, "dimensions_of_bonding": 3, "is_polar": false, "nearest_neighbours_Å": {"Pt–Sn": 2.89, "U–Pt": 2.89}, "neighbours": {"U": "4 Pt at 2.89 Å and 6 Sn at 3.33 Å", "Pt": "4 Sn at 2.89 Å and 4 U at 2.89 Å", "Sn": "4 Pt at 2.89 Å and 6 U at 3.33 Å"}, "lowest_mixture_of_other_formulas": [{"formula": "U3Pt3Sn4", "space_group": "I-43d", "share_of_atoms": 0.667, "formation_energy_eV_per_atom": -0.674, "structure_is_from": "the Materials Project"}, {"formula": "U2Pt2Sn", "space_group": "P4/mbm", "share_of_atoms": 0.333, "formation_energy_eV_per_atom": -0.829, "structure_is_from": "the Materials Project"}], "energy_above_that_mixture_meV_per_atom": -44}, "measured": ["Measured at an unlisted temperature: a = 6.617 Å (Palstra et al., Journal of Magnetism and Magnetic Materials 67, 331, 1987; COD 1522661). The relaxed volume is 2.2% larger.", "Measured: volume 24.14 Å³/atom (diffraction)."], "notes_on_the_results": {"notes": ["Another structure of this formula, one from the Materials Project in space group P-62m, lies 17 meV per atom above the crystal.", "The relaxed crystal is itself among the listed phases, one from the Materials Project, and the Materials Project or the COD lists a sample in its space group.", "In its magnetic order, a distortion strains the crystal by up to 0.3%, which is averaged out in the structure that is given.", "No value is given for the states at the Fermi level or the Sommerfeld coefficient, since the states vary too steeply with energy there for an average to describe them."]}, "run_times": {"relaxation_and_ground_state": ["r²SCAN single point, 11 runs: from 8 s (3 atoms, 5×5×5 k-mesh, spin-polarised) to 2.8 min (12 atoms, 216 k-points, spin-polarised, light settings) on 4 vCPUs (AMD EPYC), summing to 12 min.", "r²SCAN single point, 2 runs (12 atoms, 288 k-points, spin-polarised): 47 to 82 s each on 16 vCPUs (AMD EPYC).", "r²SCAN relaxation (3 atoms, 8×8×8 k-mesh, spin-polarised, 5 steps): 42 s on 4 vCPUs (AMD EPYC).", "r²SCAN relaxation, 5 runs (spin-polarised): from 26 s (3 atoms, 14×14×14 k-mesh, 2 steps) to 3.0 min (12 atoms, 288 k-points, 4 steps) on 16 vCPUs (AMD EPYC), summing to 6.9 min.", "r²SCAN single point with band energies (12 atoms, 288 k-points, bands at 90 k-points, spin-polarised): 81 s on 16 vCPUs (AMD EPYC).", "r²SCAN single point with density of states (12 atoms, 75 k-points, 600-point k-mesh for the density of states, spin-polarised): 33 s on 16 vCPUs (AMD EPYC).", "r²SCAN+SOC single point with density of states (12 atoms, 75 k-points, 600-point k-mesh for the density of states): 3.3 min on 16 vCPUs (AMD EPYC).", "Together these used 4.7 vCPU-hours."]}}